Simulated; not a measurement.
{"formula": "K2LiZn3F12", "space_group": "R-3m", "property": "magnetic ground state among collinear orders", "method": {"name": "r²SCAN", "program": "dft", "known_error": "On oxides and halides that come out as metals without a U in our tests, it told rightly whether a magnet has a net moment or is an antiferromagnet in 25 of 44, and gave moments to 32 of 38 that have no magnetic order. Its competing phases and elements may have used any of our builds. Put on one zero, their energies agreed within 0.13 meV per atom in nine of ten, but about one magnetic run in fifty ended in another state."}, "notes": ["The moments are spins alone, and a site's is that within a sphere whose radius is about 0.4 of its atom's shortest bond.", "A label such as F1 counts that element's sites, in the structure's order.", "Without a U, r²SCAN can turn an insulating oxide or halide with moments into a metal.", "r²SCAN can give a metal moments that are too large, or that the real one lacks, and can choose the wrong order."], "caution": "Some of these results are doubtful; see the notes after them.", "values": {"magnetic_order": "ferromagnetic", "kind_of_order_is_decided_in_this_method": true, "net_moment_μB_per_formula_unit": 3.0, "magnetisation_T": 0.14, "site_moments_μB": {"Zn": 0.29, "F1": 0.15, "F2": 0.21}, "spin_polarisation_at_fermi_level_percent": -100, "whole_band_gap_of_the_insulating_spin_eV": 6.87, "list_of_orders": [{"order": "parallel spins", "energy_meV_per_magnetic_atom": 0}, {"order": "spins opposed in none of the Zn–Zn pairs at 3.64 Å, all at 5.93 Å and none at 6.30 Å", "energy_meV_per_magnetic_atom": 4.6}, {"order": "spins opposed in 1/3 of the Zn–Zn pairs at 3.64 Å, 1/6 at 5.93 Å and 2/3 at 6.30 Å", "energy_meV_per_magnetic_atom": 21}, {"order": "spins opposed in 1/3 of the Zn–Zn pairs at 3.64 Å, 1/3 at 5.93 Å and 2/3 at 6.30 Å", "energy_meV_per_magnetic_atom": 23}]}, "structure": {"cell": {"a": 7.278, "c": 16.636}, "sites": [["K", "6c", 0, 0, 0.3623], ["Li", "3a", 0, 0, 0], ["Zn", "9d", 0.5, 0, 0.5], ["F", "18h", 0.1313, 0.8687, 0.1901], ["F", "18h", 0.1372, 0.8628, 0.9422]], "relaxed_in": "r²SCAN", "starting_structure": "a calculated one from the Alexandria database"}, "ground_state": {"method": "r²SCAN", "program": "dft", "energy_above_hull_meV_per_atom": 57}, "notes_on_the_results": {"notes": ["By their coarse meshes of k-points, the list's energies can be several meV off.", "The polarisation is averaged over about 0.1 eV, and is negative since it favours the minority spin.", "This is the lowest state found from eight collinear starts. The list's distances and energies, per Zn, are from rougher runs with fewer k-points, on the structure relaxed from parallel spins. With the full k-points, and relaxed only where that promised a gain, the best other state lies 5.0 meV per Zn higher. The list leaves out further states, from +31 up.", "It is a half-metal, with its gap in the majority spin."]}}